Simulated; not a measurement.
{"formula": "Sr4MgRu3O12", "space_group": "Im-3m", "property": "electric field gradients and quadrupole couplings", "method": {"name": "r²SCAN", "program": "dft", "known_error": "In our tests on 74 crystals, none a known magnet or with a U, 83 quadrupole couplings lay typically 10% from the measured ones, but small ones can be far off, and in four salts with nearly degenerate d orbitals Fe's Mössbauer splittings were mostly 1.6 to 3 times too large."}, "notes": ["The gradients are for atoms at rest. Vzz is the tensor's principal value of largest size. A coupling is the size of eQVzz/h, for the isotope's tabulated quadrupole moment Q (Stone, IAEA, INDC(NDS)-0833, 2021). A site's number counts its element's sites in the structure's order.", "The remaining notes are on the crystal's structure and ground state.", "Without a U, r²SCAN can turn an insulating oxide or halide with moments into a metal.", "r²SCAN can give a metal moments that are too large, or that the real one lacks, and can choose the wrong order."], "caution": "Some of these results are doubtful; see the notes after them.", "structure": {"cell": {"a": 7.872}, "sites": [["Sr", "8c", 0.25, 0.25, 0.25], ["Mg", "2a", 0, 0, 0], ["Ru", "6b", 0, 0.5, 0.5], ["O", "12d", 0.25, 0, 0.5], ["O", "12e", 0.2573, 0, 0]], "relaxed_in": "r²SCAN", "starting_structure": "a calculated one from the Alexandria database"}, "values": {"sites": {"Sr": {"Vzz_1e21_V_per_m2": -1.94, "asymmetry": 0.53, "isotope": "87Sr", "quadrupole_coupling_size_MHz": 14.3, "highest_NQR_line_MHz": 2.33}, "Mg": {"Vzz_1e21_V_per_m2": -0.41, "asymmetry": 0.0, "isotope": "25Mg", "quadrupole_coupling_size_MHz": 1.98, "highest_NQR_line_MHz": 0.595}, "Ru": {"Vzz_1e21_V_per_m2": -15.1, "asymmetry": 0.57, "isotope": "101Ru", "quadrupole_coupling_size_MHz": 168, "highest_NQR_line_MHz": 47.8}, "O1": {"Vzz_1e21_V_per_m2": 11.8, "asymmetry": 0.11, "Vzz_axis": "along ⟨100⟩ (towards a neighbouring Ru)", "isotope": "17O", "quadrupole_coupling_size_MHz": 7.31, "highest_NQR_line_MHz": 2.19}, "O2": {"Vzz_1e21_V_per_m2": 5.3, "asymmetry": 0.41, "Vzz_axis": "along ⟨100⟩ (along its bonds to Mg and Ru)", "isotope": "17O", "quadrupole_coupling_size_MHz": 3.28, "highest_NQR_line_MHz": 0.954}}}, "ground_state": {"method": "r²SCAN", "program": "dft", "energy_above_hull_meV_per_atom": 41, "magnetic_order": "antiferromagnetic"}, "notes_on_the_results": {"notes": ["By Löwdin's projections, O1's p orbital along the axis of Vzz holds 1.46 electrons, and the two across it 1.74 each on average; O2's p orbital along the axis of Vzz holds 1.59 electrons, and the two across it 1.71 each on average. These counts move charge from anions to cations, so they compare only between sites with like neighbours, and to about 0.03 electron. In our tests such counts followed large changes of a gradient, but not always those of about 10%.", "At Sr, Mg and Ru, a coarser mesh of k-points may change the gradient by up to a quarter, or by 0.04 × 10²¹ V/m² where it is small.", "The gradients are those of the magnetic state, whose order, uneven filling of the orbitals or slight distortion can give a site a gradient or an asymmetry that the structure's symmetry forbids. Where it makes a site's atoms differ, the largest is given. Vzz runs from +10.8 to +11.8 at O1, from +3.07 to +5.30 at O2 and from −15.1 to −9.1 at Ru. An NQR line leaves out the hyperfine field of that order, which would split it.", "The remaining notes are on the crystal's structure and ground state.", "In its magnetic order, a distortion strains the crystal by up to 1.1% and shifts atoms by up to 0.03 Å, which is averaged out in the structure that is given.", "The ground state leaves out spin–orbit coupling, which is strong on Ru, and can change or remove the moments, and with them the order and any gap."]}, "run_times": {"this_property": ["r²SCAN single point with electric field gradients, 2 runs (40 atoms, spin-polarised): 22 s (108 k-points) and 55 s (200 k-points) on 16 vCPUs.", "r²SCAN single point (40 atoms, 256 k-points, spin-polarised): 47 s on 16 vCPUs (AMD EPYC).", "Together these used 33 vCPU-minutes."]}}